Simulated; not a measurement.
{"material": "rutile TiO₂ with 2 Ga for Ti and 1 O vacancy in 8 formula units, in the lowest arrangement found, as a (110) film at −2% biaxial strain", "wanted": "its permittivity, soft modes and gap, as a capacitor's dielectric", "series": ["rutile TiO₂ with 2 M for Ti and 1 O vacancy in 8 formula units, in the lowest arrangement found, as a (110) film at −2% biaxial strain: M changes", "rutile TiO₂ with 2 Ga for Ti and 1 O vacancy in 8 formula units, in the lowest arrangement found, as a (hkl) film at −2% biaxial strain: the film's plane changes", "rutile TiO₂ with 2 Ga for Ti and 1 O vacancy in 8 formula units, in the lowest arrangement found, as a (110) film under biaxial strain: the strain changes"], "method": "Plane-wave PAW DFT in VASP 6.6.1 (a patched build, r10), at 0 K and without spin, in a neutral periodic cell, Ti₆Ga₂O₁₅. It has a cutoff of 600 eV, mostly the GW potentials, a correction for Pulay stress, and 16 k-points, moved a quarter of a step off Γ. The learned potential PET-MAD relaxed all 16 distinct arrangements of the added and missing atoms, and the film keeps the stress-free cell's. It then searched for distortions from 33 shaken starts, and PBEsol relaxed its lowest minimum. The arrangements had two searches, of which the second and longer favoured symmetric ones, and replaced the first only if PBEsol put it 3 meV per formula unit lower. As the cell repeats, its added Ga atoms form endless rows of sites under 4.7 Å apart. Each functional relaxed the atoms and the lattice itself, and went on downhill wherever a vibration at Γ was unstable, alone or with a strain, whose stiffness was taken from the learned potential. So only distortions with this cell's period were tried. The film is a bulk cell with no surfaces, which can stretch and shear out of its plane. Its strain is counted from the stress-free cell's lattice in the same functional, with the shear that its dopants' order gives it, and is positive in tension. Force constants are by central differences: along all 66 directions in PBEsol, and along the soft and polar ones (12 in r²SCAN+rVV10 and 13 in the LDA) in the others, with PBEsol's between the rest. Optical permittivities and Born charges are by perturbation theory, which VASP doesn't have for meta-GGAs. So each permittivity that is labelled r²SCAN+rVV10 has that functional's structure and forces, but PBEsol's optical part and Born charges on that structure. For fields of 1 MV/cm, the atoms are relaxed at fixed strain under the field's forces on their zero-field Born charges, with the symmetry that the field leaves. Gaps are on a finer mesh through Γ. A hybrid's is for the r²SCAN+rVV10 structure, as PBEsol's gap there plus the hybrid's change from it on a coarse mesh. The dielectric-dependent hybrid is PBE0 with its share of exact exchange set to 1 over PBEsol's mean optical permittivity there. In r²SCAN+rVV10 the force on an atom of Ga has a numerical ripple as it crosses the real-space grid. That was measured by sliding the whole crystal rigidly, at one k-point, and taken off the force constants, though some of it remains in the structure and in the values in a field. ", "definitions": "Permittivities are relative and at fixed strain, for one domain with classical ions at 0 K, and have no part from moving walls, hopping defects or carriers. a, b and c are the conventional axes of the ideal rutile structure, as this cell deforms them. Where it shears them, values along a, b and c are along the three perpendicular directions that lie nearest to them. A mean is a third of the trace. A numerical range is for every force constant being 0.1 eV/Å² stiffer or softer, and a permittivity is given as over a value where a direction that carries a dipole is too flat to resolve. The permittivity between two fields is the change in electric displacement over the change in field, each applied to the relaxed cell. An axis's soft mode is the lowest transverse vibration that gives at least a tenth of the ions' permittivity along it, or else the one that gives most. Where several give about a tenth, a slight change in the forces can change which that is. Even with no strain, a film's plane can split equal vibrations, and so their share. A negative frequency is an imaginary one. A polar distortion is one that allows a polarisation which the ions on their ideal sites wouldn't, and may be only a dopant's off-centring. Shifts are from the nearest ideal sites, less the anions' mean shift. Their polarisation has no part from the electrons, and includes that of the atoms that move around a dopant or vacancy, which isn't ferroelectricity. Space groups hold within 0.012 Å, and coordinations are Hoppe's effective ones. A cell's framework is the bonds of the cations on Ti's sites, up to 1.3 times each one's mean length. The cell counts as its phase while it keeps most of the ideal framework's bonds, gains few others, and keeps roughly its shape, so it may be tilted, distorted, or rebuilt around a dopant.", "known_errors": ["Against measurements, where the first method is judged by marks that were set beforehand. In these checks alone, a cell with any polar distortion counts as having a 1/ε of 0, since none of the measured crystals is ferroelectric.", "1/ε of rutile, anatase, SnO₂ and GeO₂ at room temperature, in r²SCAN+rVV10, PBEsol and the LDA: 7 values are off by a mean 27%, 31% and 21%, or with signs −23%, −31% and −19% (mark 20%). That misses.", "1/ε of rutile, titanates and BaZrO₃ under 50 K, in r²SCAN+rVV10, PBEsol and the LDA: 6 values are off by a mean 32%, 49% and 31%, or with signs −27%, −49% and −2.7% (mark 20%). That misses.", "1/ε between undoped oxides or their axes, in r²SCAN+rVV10, PBEsol and the LDA: 20 changes are off by 23%, 24% and 26% of their mean size (mark 50%); the sign is right in 20, 20 and 20 of 20 (mark 80%). That passes. Scored again afterwards, with each polar cell's own permittivity: 20 changes are off by 24%, 26% and 26% of their mean size; the sign is right in 20, 19 and 20 of 20.", "1/ε with doping or alloying, in rutile, perovskites and MgO, where Al in rutile has only a sign, in r²SCAN+rVV10, PBEsol and the LDA: 7 changes are off by 132%, 122% and 136% of their mean size (mark 50%); the sign is right in 8, 5 and 7 of 10 (mark 80%). That misses. Scored again afterwards, with each polar cell's own permittivity: 7 changes are off by 62%, 72% and 63% of their mean size; the sign is right in 8, 6 and 7 of 10.", "Anatase's soft mode under strain, with no measurement on strained rutile, in r²SCAN+rVV10, PBEsol and the LDA: 3 changes are off by 113%, 121% and 62% of their mean size (mark 50%); the sign is right in 3, 3 and 3 of 3 (mark 100%). That misses.", "SrTiO₃'s permittivity between ±1 MV/cm at room temperature, from a fit that is probably extrapolated, and which of two directions in rutile a field lowers more, in r²SCAN+rVV10, PBEsol and the LDA: 1 value is off by 39%, 54% and 17%, or with signs 39%, 54% and 17% (mark 30%); the sign is right in 1, 1 and 1 of 1 (mark 100%). That misses.", "Undoped oxides' soft modes at room temperature, in r²SCAN+rVV10, PBEsol and the LDA: 11 values are off by a mean 17%, 27% and 15%, or with signs −14%, −27% and −9% (mark 15%). That misses.", "Lattice constants from rutile to RuO₂, IrO₂ and SnO₂, in r²SCAN+rVV10, PBEsol and the LDA: 6 changes are off by 10%, 17% and 16% of their mean size (mark 20%); the sign is right in 6, 6 and 6 of 6 (mark 100%). That passes.", "Undoped oxides' lattice constants at room temperature, in r²SCAN+rVV10, PBEsol and the LDA: 12 values are off by a mean 0.2%, 0.3% and 1.2%, or with signs −0.2%, −0.3% and −1.2% (mark 0.5%). That passes.", "Undoped oxides' optical permittivity, which for the first method is PBEsol's on its structure, in r²SCAN+rVV10, PBEsol and the LDA: 7 values are off by a mean 15%, 16% and 15%, or with signs 15%, 16% and 15% (mark 10%). That misses.", "Undoped oxides' gaps, mostly optical ones, in HSE06, the dielectric-dependent hybrid, r²SCAN+rVV10, PBEsol and the LDA: 18 values are off by a mean 8%, 6%, 29%, 42% and 40%, or with signs −2.6%, 3.0%, −29%, −42% and −40% (mark 10%); 11 changes are off by 38%, 20%, 38%, 48% and 43% of their mean size (mark 50%); the sign is right in 10, 11, 10, 9 and 10 of 11 (mark 80%). That passes.", "Undoped rutile TiO₂ is much too soft here. Its permittivity in r²SCAN+rVV10 is about 270 along a and 440 along c, against a measured 90 and 167 at room temperature, and 115 and 251 at 4 K (Samara and Peercy). So it probably turns polar too readily with strain or dopants. In PBEsol even the stress-free crystal distorts, by its vibration at (½, ½, ¼), which the real one doesn't.", "A ferroelectric cell's permittivity is that of one frozen domain. So a dopant or strain that makes it more polar can lower it here, and yet raise it at room temperature, by bringing the Curie point nearer. No such permittivity has a check against measurements.", "A finer k-mesh moved a soft mode's force constant by up to 0.1 eV/Å² in rutile, anatase and SrTiO₃, which is about 3% of a permittivity of 100, and 30% of one of 1,000. Equivalent axes can differ by as much. Four cases were repeated whole on finer meshes, which moved their gaps by under 1%.", "In the first 63 repeats in Quantum ESPRESSO, with other potentials, PBEsol's 1/ε differed by a median 3%. Soft crystals differed more: KTaO₃'s permittivity was about 330 here and 2,500 there, and BaO's 109 and 75.", "A doped cell is one arrangement, and not an average over them. So the arrangement, and the cell's shape, can decide the sign of a change, and of a trend with the share.", "The learned potential slightly favours polar forms. Of the first 135 cells that were searched again from another seed, two ended lower, by 1 and 4 meV per formula unit. "], "doubts": ["Some of these results are doubtful; see the notes after them."], "static_permittivity_normal_to_the_film": {"r²SCAN+rVV10": 120, "PBEsol": 132, "LDA": 129}, "static_permittivity_along_a_b_c": {"r²SCAN+rVV10": [78.8, 78.8, 35.5], "PBEsol": [87.0, 87.0, 37.4], "LDA": [84.2, 84.2, 35.4]}, "mean_static_permittivity": {"r²SCAN+rVV10": 64.4, "PBEsol": 70.5, "LDA": 67.9}, "principal_static_permittivities": {"r²SCAN+rVV10": [34.1, 38.0, 121], "PBEsol": [36.2, 42.3, 133], "LDA": [33.9, 38.9, 131]}, "optical_permittivity_along_a_b_c": {"PBEsol on the r²SCAN+rVV10 structure": [5.94, 5.94, 6.73], "PBEsol": [5.88, 5.88, 6.68], "LDA": [5.99, 5.99, 6.75]}, "normal to the film": {"static_permittivity's_numerical_range": {"r²SCAN+rVV10": [107, 136], "PBEsol": [115, 155], "LDA": [114, 150]}, "permittivity_between_fields_of_±1_MV_per_cm": {"r²SCAN+rVV10": 111, "PBEsol": 137, "LDA": 109}, "polarisation_gained_in_each_field_uC_per_cm2": {"r²SCAN+rVV10": [9.9, 9.65], "PBEsol": [15.14, 8.93], "LDA": [9.1, 10.1]}, "energy_stored_in_each_field_J_per_cm3": {"r²SCAN+rVV10": [4.55, 4.74], "PBEsol": [6.23, 4.23], "LDA": [4.01, 4.83]}}, "soft_mode_along_a_b_c_per_cm": {"r²SCAN+rVV10": [65, 65, 301], "PBEsol": [59, 59, 288], "LDA": [61, 61, 314]}, "its_share_of_the_ions'_permittivity": {"r²SCAN+rVV10": [0.6, 0.6, 0.12], "PBEsol": [0.61, 0.61, 0.22], "LDA": [0.62, 0.62, 0.14]}, "the_cell's_lowest_and_highest_optical_vibration_per_cm": {"PBEsol": [59, 866]}, "gap_eV": {"r²SCAN+rVV10": 2.52, "PBEsol": 2.12, "LDA": 2.09, "HSE06": 3.79, "dielectric-dependent hybrid": 3.67}, "dielectric-dependent_hybrid's_share_of_exact_exchange": 0.161, "space_group": {"r²SCAN+rVV10": "Cm, whose arrangement is itself polar", "PBEsol": "Cm, whose arrangement is itself polar", "LDA": "Cm, whose arrangement is itself polar"}, "a_b_c_A": {"r²SCAN+rVV10": [4.572, 4.572, 2.915], "PBEsol": [4.59, 4.59, 2.909], "LDA": [4.541, 4.541, 2.887]}, "angles_deg": {"r²SCAN+rVV10": [89.8, 89.8, 86.2], "PBEsol": [89.8, 89.8, 86.0], "LDA": [89.8, 89.8, 86.2]}, "volume_per_formula_unit_A3": {"r²SCAN+rVV10": 30.4, "PBEsol": 30.57, "LDA": 29.7}, "mean_polar_shift_of_Ti_along_a_b_c_A": {"r²SCAN+rVV10": [0.069, 0.069, -0.072], "PBEsol": [0.064, 0.064, -0.078], "LDA": [0.07, 0.07, -0.075]}, "polarisation_of_the_ions'_shifts_by_formal_charges_uC_per_cm2": {"r²SCAN+rVV10": 14.3, "PBEsol": 14.1, "LDA": 15.1}, "as_a_film": {"normal_along_a_b_c": [0.71, 0.71, 0.0], "mean_stress_in_the_plane_GPa": {"r²SCAN+rVV10": -11.3, "PBEsol": -10.1, "LDA": -11.3}, "energy_over_the_stress-free_cell_meV_per_formula_unit": {"r²SCAN+rVV10": 43.0, "PBEsol": 38.7, "LDA": 42.1}}, "what_explains_them_in_r²SCAN+rVV10": {"by_element": {"Ga": {"mean_bond_A": 1.896, "shortest_bond_A": 1.857, "coordination": 5.0, "largest_shift_A": 0.38, "mean_PBEsol_born_charge_along_a_b_c_e": [3.19, 3.19, 3.93]}, "Ti": {"mean_bond_A": 1.918, "shortest_bond_A": 1.727, "coordination": 5.5, "largest_shift_A": 0.32, "mean_PBEsol_born_charge_along_a_b_c_e": [5.69, 5.69, 6.44]}, "O": {"largest_shift_A": 0.2, "mean_PBEsol_born_charge_along_a_b_c_e": [-2.7, -2.7, -3.1]}}, "framework's_bonds": {"ideal": 45, "lost": 0, "new": 0}, "cations_on_the_sites_beside_each_anion_vacancy": ["Ga Ga Ti"], "valence_edge": {"over_the_mean_potential_at_the_oxygen_cores_eV": 122.71, "elements'_shares": {"O": 0.98}}, "conduction_edge": {"over_the_mean_potential_at_the_oxygen_cores_eV": 125.23}}, "changes": {"from": "rutile TiO₂ with 2 Ga for Ti and 1 O vacancy in 8 formula units, in the lowest arrangement found, as a (110) film at 0% biaxial strain", "1000 over the static permittivity normal to the film": {"r²SCAN+rVV10": -3.5, "PBEsol": -2.6, "LDA": -4.9, "methods_agree_on_the_sign": "yes"}, "1000 over the mean static permittivity": {"r²SCAN+rVV10": 10.0, "PBEsol": 3.6, "LDA": 4.9, "methods_agree_on_the_sign": "yes"}, "the permittivity between fields of ±1 MV/cm normal to the film": {"r²SCAN+rVV10": 22.6, "PBEsol": 35.0, "LDA": 29.7, "methods_agree_on_the_sign": "yes"}, "the gap, in eV": {"r²SCAN+rVV10": 0.07, "PBEsol": 0.05, "LDA": 0.06, "HSE06": 0.1, "dielectric-dependent hybrid": 0.13, "methods_agree_on_the_sign": "yes"}}, "r²SCAN+rVV10_structure": {"cell_A": [[4.722, 4.721, 0.015], [4.417, -4.418, 0.0], [-4.58, -0.162, -5.837]], "fractional_positions": {"Ga": "0.3872 0.8618 0.7236; 0.9389 0.9983 0.9965", "Ti": "0.1454 0.6289 0.2579; 0.8719 0.3874 0.7749; 0.2719 0.2474 0.4947; 0.6745 0.1433 0.2866; 0.7787 0.7512 0.5023; 0.4855 0.4975 0.9951", "O": "0.3664 0.1745 0.7480; 0.3664 0.5736 0.7480; 0.0539 0.7476 0.4953; 0.4514 0.7420 0.4839; 0.1216 0.3146 0.2421; 0.1216 0.9275 0.2421; 0.1936 0.4993 0.9987; 0.8790 0.0714 0.7536; 0.8790 0.6822 0.7536; 0.5578 0.2504 0.5008; 0.9582 0.2538 0.5076; 0.6148 0.4234 0.2461; 0.6636 0.0010 0.0019; 0.6148 0.8227 0.2461; 0.7989 0.5003 0.0007"}}, "notes_on_the_results": {"doubts": ["The dopants have one of several orientations to the film, the same at every strain. In the stress-free cell, PBEsol's permittivity is 97.8 normal to this plane, and 97.8 to 125 over the planes that are equivalent without dopants or distortions.", "In PBEsol a field of 1 MV/cm seems to switch the cell to another polarisation or form, which may even lie slightly lower, so the permittivity between the fields includes that jump, and may not be reversible.", "In PBEsol and the LDA the cell is polar, so its permittivity may be a frozen ferroelectric's, and far from that at room temperature."]}, "run_times": ["a search with the learned potential PET-MAD, 2 runs (23 atoms): 55 to 77 s each on 16 vCPUs (AMD EPYC, Intel Xeon).", "a search with the learned potential PET-MAD (23 atoms): 175 s on 32 vCPUs (AMD EPYC).", "PBEsol relaxation in VASP, 10 runs (23 atoms): 170 to 576 s each on 16 vCPUs (AMD EPYC, Intel Xeon).", "PBEsol forces on displaced atoms in VASP, 16 runs (23 atoms): 584 to 1,395 s each on 16 vCPUs (AMD EPYC, Intel Xeon).", "r²SCAN+rVV10 relaxation in VASP, 3 runs (23 atoms): 1,255 to 2,176 s each on 16 vCPUs (AMD EPYC).", "PBEsol permittivity and Born charges by perturbation theory in VASP, 4 runs (23 atoms): 790 to 1,262 s each on 16 vCPUs (AMD EPYC, Intel Xeon).", "r²SCAN+rVV10 forces on displaced atoms in VASP, 14 runs (23 atoms): 452 to 1,216 s each on 16 vCPUs (AMD EPYC, Intel Xeon).", "r²SCAN+rVV10 forces on a crystal that slides across the grid in VASP, 4 runs (23 atoms): 274 to 1,178 s each on 16 vCPUs (AMD EPYC).", "r²SCAN+rVV10 relaxation under constant forces in VASP, 8 runs (23 atoms): 1,092 to 1,946 s each on 16 vCPUs (AMD EPYC, Intel Xeon).", "PBEsol relaxation under constant forces in VASP, 4 runs (23 atoms): 437 to 706 s each on 16 vCPUs (AMD EPYC).", "LDA relaxation in VASP, 2 runs (23 atoms): 512 to 571 s each on 16 vCPUs (AMD EPYC).", "LDA forces on displaced atoms in VASP, 3 runs (23 atoms): 516 to 1,053 s each on 16 vCPUs (AMD EPYC).", "LDA permittivity and Born charges by perturbation theory in VASP, 2 runs (23 atoms): 772 to 970 s each on 16 vCPUs (AMD EPYC).", "LDA relaxation under constant forces in VASP, 4 runs (23 atoms): 279 to 406 s each on 16 vCPUs (AMD EPYC, Intel Xeon).", "r²SCAN+rVV10 levels on a fine mesh in VASP (23 atoms): 584 s on 16 vCPUs (AMD EPYC).", "PBEsol levels on a fine mesh in VASP, 3 runs (23 atoms): 160 to 256 s each on 16 vCPUs (AMD EPYC, Intel Xeon).", "LDA levels on a fine mesh in VASP (23 atoms): 266 s on 16 vCPUs (AMD EPYC).", "HSE06 single point in VASP, 2 runs (23 atoms): 507 to 617 s each on 32 vCPUs (AMD EPYC, Intel Xeon).", "dielectric-dependent hybrid single point in VASP (23 atoms): 447 s on 32 vCPUs (Intel Xeon)."]}